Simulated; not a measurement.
{"material": "Fd-3m Ti₂C(100) on Fm-3m ThSe(100)", "family": "joints between two conductors", "design": {"substrate": "ThSe", "film": "Ti2C", "fit": 1}, "method": "One abrupt interface between two stoichiometric slabs in vacuum, at 0 K, with the film strained to the substrate. Indices are on the axes of each space group's standard setting. Each crystal was relaxed beforehand in r²SCAN+rVV10 in VASP. The learned potential PET-MAD ranked its faces and endings, and with D3 chose the arrangement, and but for magnetic metals and some other magnets set the film's thinning and inner displacements and each slab's far face, which DFT holds as they are. r²SCAN+rVV10 in our DFT code (PAW, 480 eV, dipole correction) relaxed up to 6 Å on each side of the interface, and the same atoms of each slab alone, for up to three pairs of endings. The values are those of the pair with the highest work of separation less the cost of its two cuts, which is the potential's less what the bare slabs gain in DFT.", "check_against_measurements": {"summary": "The works were compared with published values for 30 pairs. The 6 pairs of solid elements, whose values rest on estimated surface energies, were 0.27 J/m² off (root mean square), but the 24 of a metal on a carbide, nitride or boride, mostly measured as liquid drops and then raised by 28% (the median by which the solid metals' calculated surface energies exceed their liquids' measured surface tensions), were 1.3 J/m² too high on average, and their differences hardly beat predicting none (1.15 against 1.26 J/m²). The work functions of 41 faces, nearly all of elements, were 0.31 eV off, and 0.11 eV too low on average. Works between other compounds, and the distance, are unchecked. About a fifth of the library was added after this comparison: most of its magnets, ordered alloys and semimetals, every crystal of over 24 atoms, and those with Pr, Nd or a noble gas.", "properties": {"work of separation": {"bar": "missed, with an error in a change of 1.18 J/m², against a bar of 0.45 and 1.44 for predicting no change", "least_change_taken_as_resolved": "1.45 J/m²"}, "contact potential": {"bar": "missed, with an error in a change of 0.41 eV, against a bar of 0.30 and 0.82 for predicting no change", "least_change_taken_as_resolved": "0.45 eV"}}}, "warnings": ["Nothing tests how far the two crystals would react in time, or whether this interface could be grown. Other faces, endings or oxygen contents can give very different values."], "substrate": {"formula": "ThSe", "space_group": "Fm-3m", "lattice_lengths_A": [5.926, 5.926, 5.926], "face": "(100)", "cells_in_the_ending": 1, "outer_planes_before_relaxing": "ThSe, ThSe at 3.0 Å", "on_the_relaxed_bare_face": "each element's outermost atom lies at a depth of 0.0 Å for Se and 0.6 Å for Th", "bare_work_function_eV": 2.69}, "film": {"formula": "Ti2C", "space_group": "Fd-3m", "lattice_lengths_A": [8.612, 8.612, 8.612], "face": "(100)", "cells_in_the_ending": 1, "outer_planes_before_relaxing": "Ti₄C₂, Ti₄C₂ at 2.2 Å", "on_the_relaxed_bare_face": "each element's outermost atom lies at a depth of 0.0 Å for C and 0.2 Å for Ti", "note": "The lattice lengths are the unstrained crystal's, and the bare levels the strained film's.", "bare_work_function_eV": 4.01}, "fit": "1 cell of Ti₂C(100) on 2 of ThSe(100), with [01-1] along [001], in 35.1 Å² and 52 atoms; the film is strained by −2.7% and −2.7% in the plane and +2.8% along its normal", "values": {"work_of_separation_J_per_m2": 1.87, "shortest_distance_across_A": 2.55, "contact_potential_eV": 1.32}, "standard_errors": {}, "definitions": {"work_of_separation_J_per_m2": "The energy to part the interface into two relaxed slabs, with the film still strained.", "shortest_distance_across_A": "The shortest distance between an atom of the substrate and one of the film.", "contact_potential_eV": "The film's work function less the substrate's, on the bare faces that join."}, "search": ["the learned potential PET-MAD, with D3's dispersion, relaxed 32 placings, and has a work of separation of 2.03 J/m² for this one", "ThSe ends, before relaxing and in one cell of its face, in ThSe, ThSe at 3.0 Å", "Ti₂C ends, before relaxing and in one cell of its face, in Ti₄C₂, Ti₄C₂ at 2.2 Å"], "other_endings": [], "bonding": "shortest distance across 2.55 Å (C–Th, the film's atom first); contacts within 1.17 times their covalent radii and 0.7 Å of both atoms' shortest: C–Th 2.8 per nm² at 2.55 Å, Ti–Se 17.1 per nm² at 2.93–3.26 Å, Ti–Th 8.5 per nm² at 3.35–3.58 Å", "structure": {"cell_A": [[4.191, 4.191, 0.0], [-4.191, 4.191, 0.0], [0.0, 0.0, 36.0]], "symbols": "Th Se Th Se Th Se Th Se Th Se Th Se Th Se Th Se Ti Ti C C Ti Ti Ti Ti C C Ti Ti Ti Ti C C Ti Ti Ti Ti C C Ti Ti Ti Ti C C Ti Ti Ti Ti C C Ti Ti", "substrate_atoms": 16, "positions_from_the_learned_potential_A": [[-2.08, 6.21, 7.15], [0.02, 8.31, 6.54], [0.01, 8.35, 9.63], [-2.08, 6.25, 10.0], [2.02, 2.12, 13.15], [0.03, 8.3, 12.64], [-0.1, 0.2, 15.63], [-1.92, 6.19, 16.57], [2.12, 6.21, 7.15], [0.02, 4.12, 6.54], [0.01, 4.16, 9.63], [2.11, 6.25, 10.0], [-2.0, 2.09, 12.95], [-0.01, 4.28, 12.69], [0.13, 4.04, 15.73], [1.87, 6.44, 15.84], [-1.79, 6.19, 29.3], [-3.81, 4.18, 29.31], [0.35, 2.04, 29.46], [-1.75, 4.14, 29.46], [-1.71, 2.08, 29.27], [0.31, 4.1, 29.27], [-1.74, 4.13, 27.24], [0.33, 2.05, 27.24], [0.34, 4.13, 27.19], [-1.75, 2.04, 27.19], [2.42, 4.16, 27.13], [0.36, 6.21, 27.13], [-1.77, 2.02, 25.08], [0.37, 4.16, 25.08], [0.34, 6.23, 25.0], [2.44, 4.13, 25.0], [-1.73, 6.25, 24.91], [-3.86, 4.12, 24.91], [2.46, 4.12, 22.89], [0.32, 6.25, 22.89], [-3.85, 4.13, 22.8], [-1.75, 6.23, 22.79], [-1.77, 4.16, 22.71], [0.37, 2.02, 22.72], [-1.77, 6.21, 20.68], [-3.83, 4.15, 20.69], [0.34, 2.04, 20.62], [-1.76, 4.14, 20.59], [-1.74, 2.06, 20.62], [0.32, 4.13, 20.49], [-1.78, 4.04, 18.5], [0.26, 2.05, 18.53], [0.29, 4.12, 18.3], [-1.78, 1.97, 18.56], [2.38, 4.13, 18.42], [0.39, 6.2, 18.28]], "relaxed_positions_A": [[-2.08, 6.21, 7.15], [0.02, 8.31, 6.54], [0.01, 8.35, 9.63], [-2.08, 6.25, 10.0], [2.13, 2.04, 13.13], [0.01, 8.35, 12.63], [0.1, 0.0, 15.65], [-1.95, 6.23, 16.43], [2.12, 6.21, 7.15], [0.02, 4.12, 6.54], [0.01, 4.16, 9.63], [2.11, 6.25, 10.0], [-2.09, 2.06, 12.94], [0.02, 4.13, 12.66], [0.13, 4.11, 15.73], [2.14, 6.25, 15.84], [-1.84, 6.27, 29.39], [-3.85, 4.25, 29.4], [0.3, 2.12, 29.55], [-1.8, 4.22, 29.55], [-1.76, 2.16, 29.36], [0.26, 4.18, 29.36], [-1.79, 4.2, 27.33], [0.29, 2.13, 27.33], [0.29, 4.21, 27.28], [-1.79, 2.12, 27.28], [2.38, 4.23, 27.22], [0.32, 6.29, 27.22], [-1.81, 2.1, 25.17], [0.32, 4.23, 25.17], [0.3, 6.31, 25.09], [2.4, 4.21, 25.09], [-1.78, 6.33, 25.0], [-3.91, 4.2, 25.0], [2.42, 4.19, 22.97], [0.28, 6.33, 22.97], [-3.89, 4.22, 22.88], [-1.8, 6.31, 22.87], [-1.81, 4.24, 22.78], [0.33, 2.1, 22.78], [-1.81, 6.29, 20.74], [-3.88, 4.22, 20.76], [0.3, 2.12, 20.66], [-1.79, 4.21, 20.66], [-1.78, 2.14, 20.68], [0.29, 4.2, 20.49], [-1.82, 4.13, 18.55], [0.21, 2.11, 18.54], [0.24, 4.18, 18.27], [-1.86, 2.05, 18.64], [2.35, 4.22, 18.38], [0.31, 6.28, 18.36]], "largest_force_eV_per_A": 0.07}, "run_times": ["structure search with the learned potential PET-MAD and D3 (52 atoms): 100 s on 16 vCPUs (AMD EPYC).", "r²SCAN+rVV10 relaxation of a slab in our DFT code, 3 runs (16 to 52 atoms): 57 to 208 s each on 16 vCPUs (AMD EPYC).", "r²SCAN+rVV10 single point of a slab in our DFT code, 3 runs (16 to 52 atoms): 15 to 82 s each on 16 vCPUs (AMD EPYC)."]}